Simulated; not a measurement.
{"formula": "Na4WO5", "space_group": "P-1", "property": "lattice thermal conductivity", "of": {"temperature_K": 600}, "method": {"name": "the phonons' Boltzmann equation with three-phonon, four-phonon and isotope scattering, and wave-like tunnelling between branches, on forces from r²SCAN", "program": "Our DFT code, phono3py 4.13 and FourPhonon 1.3, with our own scripts for the force constants", "known_error": "In our tests near 300 K, some in PBEsol, crystals that were too anharmonic for this method or had imaginary modes came out at 0.3 to 4 times the measured value."}, "notes": ["The crystal is taken as perfectly ordered, and any mixing of its elements on one kind of site, as in a solid solution, would usually lower the conductivity, and greatly if their masses differ widely.", "Wavevectors q are in the reciprocal axes of the conventional cell.", "The values leave out spin–orbit coupling.", "The remaining notes are on the crystal's structure and ground state.", "In a wide-gap oxide of Ti, V, Nb, Ta, Mo or W, the gap in r²SCAN is typically 0 to 15% below the measured edge of absorption, by our tests."], "caution": "Some of these results are doubtful; see the notes after them.", "structure": {"cell": {"a": 5.635, "b": 5.657, "c": 8.425, "alpha": 101.3, "beta": 109.23, "gamma": 102.13}, "sites": [["Na", "1a", 0, 0, 0], ["Na", "1g", 0, 0.5, 0.5], ["Na", "2i", 0.1947, 0.4873, 0.9042], ["Na", "2i", 0.1977, 0.0019, 0.3974], ["Na", "2i", 0.378, 0.49, 0.2918], ["W", "2i", 0.3974, 0.9978, 0.793], ["O", "2i", 0.0642, 0.7796, 0.7585], ["O", "2i", 0.2402, 0.2107, 0.6841], ["O", "2i", 0.2602, 0.7864, 0.1563], ["O", "2i", 0.4076, 0.7802, 0.5995], ["O", "2i", 0.4222, 0.1923, 0.0363]], "relaxed_in": "r²SCAN", "starting_structure": "a calculated one from the Materials Project"}, "values": {"conductivity_W_per_m_K": null}, "ground_state": {"method": "r²SCAN", "program": "our DFT code", "energy_above_hull_meV_per_atom": 0, "magnetic_order": "none"}, "notes_on_the_results": {"notes": ["The conductivity isn't settled, since at 600 K the calculated widths of its phonons are on average 9.1% of their frequencies, and we trust this perturbation theory only up to 8%. Without four-phonon scattering, whose calculated rates are unsure once they are so high, the mean width would be 5.3%. The fitted force constants give no imaginary phonon.", "The solution itself came to 1.31 W/(m K), as a mean over directions. That and the figures below may be far off, and count as no values. In our tests, crystals that were too anharmonic mostly came out at 0.4 to 0.9 times their measured conductivities, but CuI at 4 times. The force constants were fitted to the forces in 142 randomly displaced supercells, with Born charges found by perturbation theory in our DFT code with r²SCAN.", "By direction, the solution came to 1.36 W/(m K) along a, 1.36 along b and 1.19 along c.", "The heat capacity is 3.27 MJ/(m³ K). In displacements as large as classical thermal motion's, the cubic forces are 27% of the harmonic ones. The strongest bonds set that figure, which says little of a loosely held atom. Over all the modes, most of which carry little heat, the phonons' widths are on average 9.1% of their frequencies, and would be 5.3% without four-phonon scattering. Four-phonon collisions make 27% of the scattering of those that carry the heat.", "Half of the heat is carried by phonons below 56 cm⁻¹, and nine tenths below 565, in a spectrum that reaches 798. Half is carried by free paths of over 4.0 nm, in modes that hold 0.51% of the heat capacity. Half is carried by phonons that are faster than 2.9 km/s, and half by those that live longer than 1.6 ps. These medians follow whichever modes still carry the heat, so more scattering can raise them.", "By frequency, in steps of 100 cm⁻¹ from zero, the shares of the heat are 68, 10, 6, 3, 2, 4 and 5%, with 2% above 700. By branch, counted from the lowest at each wavevector, the first 6 carry 11, 26, 20, 5, 7 and 2%, and the other 54 together 30%.", "These are the 8 modes with the largest shares of the heat on this mesh of 405 wavevectors, each with its number of equivalent wavevectors, its frequency, speed and lifetime, and their joint share: branch 3 at q = (0, 1/9, 0), ×2, 38 cm⁻¹, 5.3 km/s, 11 ps, 5.8%; branch 2 at q = (1/9, 0, 0), ×2, 25 cm⁻¹, 3.4 km/s, 20 ps, 4.7%; branch 2 at q = (1/9, 0, −1/5), ×2, 31 cm⁻¹, 3.4 km/s, 11 ps, 3.0%; branch 3 at q = (1/9, −1/9, 0), ×2, 41 cm⁻¹, 4.8 km/s, 6.1 ps, 2.9%; branch 3 at q = (1/9, 0, 0), ×2, 40 cm⁻¹, 5.3 km/s, 4.5 ps, 2.5%; branch 2 at q = (−1/9, 1/9, 1/5), ×2, 41 cm⁻¹, 3.4 km/s, 10 ps, 2.3%; branch 2 at q = (0, 1/9, −1/5), ×2, 32 cm⁻¹, 3.2 km/s, 9.2 ps, 2.1%; branch 3 at q = (0, 1/9, −1/5), ×2, 47 cm⁻¹, 4.6 km/s, 3.6 ps, 1.7%. The modes nearest Γ also stand for the longer waves that the mesh misses, so their shares, and those of the lowest frequencies, depend on the mesh. The four-phonon rates are sampled at random, so the lifetime and share of a mode that is scattered mostly that way can be far off.", "It would be 38% higher without four-phonon scattering, the same with one isotope of each element, and the same by relaxation times, which treat every collision as resisting the flow. Tunnelling between modes gives 46% of it, or 0.60 W/(m K), which is left out of the shares of the heat above. Our own correction for the longest sound waves, which phono3py's mesh samples poorly, gives 9% of the conductivity. In grains of 100 nm, whose walls scatter every phonon, it is 1.22 W/(m K), or 93% as much. That includes 0.60 W/(m K) of tunnelling, which was calculated again with the walls' scattering added to the modes' widths. Of the heat in those grains, tunnelling aside, half is carried below 73 cm⁻¹ and nine tenths below 583, and the lowest three branches carry 51%. With tunnelling, the conductivity within such a grain is 1.26 W/(m K) along a, 1.26 along b and 1.12 along c. Tunnelling isn't calculated again for the mean values without four-phonon scattering and with one isotope of each element, but is held at 0.60 W/(m K).", "By the fitted force constants, the lowest optical mode at Γ is 60 cm⁻¹, with 78% of its kinetic energy on W and 13% on Na; and the lowest mode of the waves that double the cell, at q = (0, 0, 1/2), is 47 cm⁻¹, with 57% of its kinetic energy on W, 22% on Na and 21% on O. A mode can be low because its atoms are heavy, so these shares needn't show which atom is held most loosely.", "At 600 K its phonons are strongly damped. Heat then also shifts their frequencies, which is left out, and can change the value by a third or more.", "A separate calculation of its harmonic spectrum, by frozen waves, found no imaginary mode at its own wavevectors.", "The remaining notes are on the crystal's structure and ground state.", "An estimate puts this formula's other structure higher. It rests on a stored DFT result in VASP's r²SCAN+rVV10, shifted by a fit to the scale of our DFT code's r²SCAN. Only the shift depends on a structure that a learned potential relaxed."]}, "run_times": {"this_property": ["Drawing of randomly displaced supercells: 4 s on 4 vCPUs (AMD EPYC).", "Our DFT code, r²SCAN single point, 20 runs (60 atoms): from 15 s (4 k-points) to 26 s (6 k-points) on 4 vCPUs (AMD EPYC), summing to 6.5 min.", "Our DFT code, r²SCAN single point, 126 runs: from 5 s (60 atoms, 2×2×2 k-mesh) to 21 s (100 atoms, 2×2×2 k-mesh) on 16 vCPUs (AMD EPYC), summing to 27 min.", "Our DFT code, r²SCAN DFPT permittivity and Born charges with their ground state (20 atoms, 48 k-points, further k-points of its own for the field's response): 28 s on 4 vCPUs (AMD EPYC 9R45).", "phono3py and FourPhonon, phonon Boltzmann transport with three-phonon scattering and randomly sampled four-phonon processes, after a fit of force constants to given forces (20 atoms, 405 three-phonon q-points): 18 min on 16 vCPUs (AMD EPYC).", "Together these used 13 vCPU-hours."]}}